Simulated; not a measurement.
{"material": "amorphous Sb₃₂As₁₃Te₅₅", "nominal_atomic_percent": {"As": 13.0, "Sb": 32.0, "Te": 55.0}, "how_its_cells_were_made": "A learned potential (a NEP) cooled 6 melts of about 100 atoms (starting temperature 1200 K) at 0.7 to 6.3 K/ps, under 0.3 GPa, and another, PET-MAD, annealed them. VASP, in r²SCAN+rVV10 without spin, then relaxed each glass's atoms and volume at 0 K. The melts were cooled under a load, which was chosen to bring six trial glasses near their measured densities. So fast a quench leaves more disorder than a real glass has, and the composition may really crystallise or unmix.", "remarks": ["Some of these results are doubtful; see the notes after them."], "cell": "Number 3 of 5. One cell's values scatter about the glass's.", "atoms_in_the_cell": {"As": 13, "Sb": 33, "Te": 56}, "structure": {"method": "A learned potential's quench, last relaxed in r²SCAN+rVV10 by our DFT code.", "cubic_cell_side_angstrom": 15.185, "positions_angstrom": {"As": [[13.44, 7.51, 8.62], [5.56, 4.96, 1.24], [1.62, 13.11, 2.63], [1.2, 0.27, 3.43], [6.74, 14.57, 3.73], [3.89, 13.05, 0.17], [0.17, 5.79, 14.19], [2.39, 8.35, 8.34], [13.61, 5.88, 6.72], [4.52, 3.14, 6.36], [12.2, 1.47, 7.64], [13.01, 13.31, 4.65], [4.1, 6.51, 8.09]], "Sb": [[0.9, 0.5, 10.46], [9.54, 1.58, 8.2], [12.3, 2.55, 5.14], [0.37, 11.79, 11.51], [6.42, 3.97, 10.2], [11.25, 1.97, 12.19], [13.56, 9.44, 4.0], [10.79, 14.53, 0.11], [7.7, 6.43, 0.36], [8.64, 11.34, 13.61], [1.71, 7.25, 12.47], [6.24, 10.54, 6.1], [8.31, 4.73, 13.27], [12.83, 10.37, 14.62], [5.32, 11.01, 2.07], [6.1, 14.42, 14.72], [0.29, 4.41, 8.07], [6.71, 2.55, 0.84], [4.26, 11.36, 13.23], [1.84, 14.6, 14.39], [3.39, 2.09, 8.6], [3.24, 3.88, 14.72], [11.16, 2.98, 0.85], [9.6, 13.38, 7.53], [8.3, 2.6, 4.34], [0.5, 14.78, 7.7], [10.6, 7.99, 11.26], [11.89, 6.75, 1.43], [3.62, 7.81, 0.77], [6.79, 10.0, 10.03], [10.08, 10.45, 7.07], [3.35, 12.13, 8.77], [9.72, 10.21, 2.48]], "Te": [[3.54, 9.54, 10.39], [5.38, 2.17, 13.52], [11.15, 12.76, 13.14], [10.84, 7.36, 8.48], [3.27, 9.88, 6.37], [5.95, 4.94, 3.82], [9.49, 3.62, 10.14], [6.56, 12.38, 8.5], [1.55, 5.8, 1.28], [1.01, 3.55, 12.99], [7.2, 8.35, 7.78], [7.95, 6.91, 11.47], [10.44, 0.89, 3.67], [12.47, 14.04, 7.32], [10.37, 8.89, 14.69], [4.25, 6.24, 13.39], [14.25, 8.39, 1.09], [2.75, 10.03, 2.61], [13.01, 1.2, 14.51], [3.44, 4.91, 10.06], [13.27, 4.31, 2.14], [9.65, 10.58, 10.7], [13.29, 3.47, 9.66], [4.46, 7.16, 4.47], [11.2, 4.63, 13.54], [3.06, 13.93, 11.1], [15.17, 7.29, 5.16], [13.76, 0.28, 3.22], [6.82, 0.72, 6.01], [0.49, 11.71, 8.68], [5.72, 1.27, 9.94], [13.95, 14.14, 11.53], [1.46, 1.5, 1.13], [8.99, 11.88, 4.8], [13.68, 9.61, 11.77], [6.58, 13.05, 12.21], [9.95, 4.15, 5.97], [8.15, 12.86, 0.98], [4.84, 12.87, 4.34], [2.74, 5.24, 6.19], [6.07, 9.54, 14.45], [12.0, 11.81, 2.08], [9.75, 14.64, 10.11], [4.96, 0.84, 2.33], [13.83, 6.01, 10.8], [1.93, 9.41, 14.3], [6.67, 8.83, 3.48], [11.1, 7.95, 3.98], [6.56, 4.41, 7.37], [0.02, 12.89, 0.52], [3.23, 14.7, 7.01], [12.85, 10.62, 6.62], [9.04, 1.03, 13.68], [0.27, 12.2, 4.72], [9.33, 5.19, 2.24], [0.47, 2.29, 6.27]]}}, "density": {"method": "The volume that VASP's r²SCAN+rVV10 gave after the learned potential's quench.", "known_error": "It was about 4% under the measured density in 32 chalcogenide glasses and films.", "g_per_cm3": 5.76}, "thermal_conductivity": {"method": "Calculated by the harmonic theory of Allen and Feldman, in r²SCAN+rVV10 without spin, by our plane-wave PAW DFT code. That relaxed the cell's atoms again at its volume, to 0.003 eV/Å, and found its force constants by perturbation theory, at 300 eV and Γ. They were interpolated to 4×4×4 wavevectors, with the long-ranged forces of the Born charges. A mode's diffusivity sums its couplings to the others by the heat flux, and we gave that sum's delta function a Gaussian's standard deviation of 0.27 meV, which is four spacings of the lower half of the modes. The modes have Bose–Einstein statistics, and the structure is frozen at every temperature. Anharmonicity, the long free paths of sound waves, any electrons' heat and a film's interfaces are left out.", "known_error": "It usually reads low, and it failed its check on changes. For about 35 chalcogenide glasses and films at room temperature, it gave a median of about 0.75 of the measured value, and 0.6 to 1.15 for eight in ten. Most bulk selenides read about 0.7, as did Ge₂Sb₂Te₅, the best-measured film, while one laboratory's films and two Te-rich glasses mostly read high. It followed the changes among bulk Ge–Ga–Se glasses, but among like tellurides it did worse than assuming none. Other temperatures are unchecked, and many such glasses soften or crystallise below 600 K.", "cautions": ["Some of these results are doubtful; see the notes after them."], "at_300_k_w_per_m_k": 0.163, "along_x_y_and_z_at_300_k_w_per_m_k": [0.16, 0.177, 0.153], "by_temperature_w_per_m_k": {"100 K": 0.153, "150 K": 0.159, "200 K": 0.161, "250 K": 0.162, "300 K": 0.163, "400 K": 0.164, "500 K": 0.164, "600 K": 0.164}, "notes_on_the_results": {"cautions": ["In this cell, some interpolated modes away from Γ are imaginary, and are left out."]}}, "dielectric_response": {"method": "Perturbation theory in r²SCAN+rVV10 by our DFT code, on one shifted k-point, with the ions' part from the harmonic modes at Γ. One soft mode can dominate that part in a cell.", "known_error": "These weren't checked against measurements, and defect levels in a quenched cell's gap can inflate them. In 99 chalcogenide cells the electronic constant was a median 6% above that of a method in VASP, and the static one 9%. In this cell, the program warned that the k-points may be too few for this response.", "electronic_dielectric_constant": 22.0, "static_dielectric_constant": 65.2, "mean_born_charges_e": {"As": 0.77, "Sb": 3.59, "Te": -2.29}}, "notes_on_the_results": {"remarks": ["3 of the 6 melts showed Bragg peaks at first, and ended amorphous only when cooled again, faster.", "1 of the 6 melts ended with crystallites or stacked layers, and is left out."]}, "run_times": ["r²SCAN+rVV10 relaxation, perturbation theory with a field and Allen–Feldman sums in our DFT code (102 atoms): 3,146 s on 16 vCPUs (AMD EPYC)."]}